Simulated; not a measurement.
{"kind": "a ferroelectric domain wall's energy and its barrier to moving", "material": "MgTe", "phase": "wurtzite (P6₃mc), whose non-polar parent has flat hexagonal layers. That phase is assumed, and needn't be the stable one, nor switch in practice", "condition": "a bulk crystal strained across its polar axis, by −3% in both directions, with c relaxed, as in a film", "wall": "180° wall on (10-10), the zigzag inversion boundary IDB*", "method": "Plane-wave PAW DFT at 0 K, with no applied field and no zero-point energy, in our DFT code, whose builds are named with the runs below. The main method is r²SCAN+rVV10, on whose forces the structures were relaxed. The periodic cell has 36 sites and two walls, and is 34 Å long. Its first two vectors are the single domain's, and its third was free, under that domain's own stress, so that the energies are enthalpies. The two domains were joined at a plane and relaxed, from 3 starts. The learned potential PET-MAD then relaxed 15 shaken or shifted copies of one wall, and found no other low form that passed our tests. The step is a climbing elastic band of 7 images, on which one wall moves by 3.83 Å to its next like place, everywhere at once. PET-MAD relaxed 4 starting paths, and DFT 2 of them, with steps that the potential proposed. All that was done again in r²SCAN and PBEsol, each from its own relaxed crystal. The values in LDA and HSE06 are single points on the main method's structures, stretched to each one's own lattice, which tend to agree better than separate relaxations would. Our DFT code's energies are on a 3×4×1 k-mesh through Γ, where the relaxations had it shifted, at a cutoff of 300 eV. Its search for lower electronic states was on for each of those points, which were closed shells, without spin. A real wall moves far more easily, by small nuclei and with the help of heat.", "numerical_checks": "In a few early wurtzites and PbTiO₃, VASP's wall energies and barriers on the same structures lay within 3% of these. In 19 walls a search three times as wide changed no energy by over 0.1%, and lowered no barrier by over 3.4 mJ/m² (7%). In short cells of 17 wurtzites and PbTiO₃ the RPA's wall energies lay 3 to 14% over r²SCAN's, and its barriers within 9%. In AgI, CuI and CuBr its energies were 25 to 290% higher, and its barriers up to 41%. In nine fluorites its energies lay within 3%, but for the Pbca wall's, which were about 10 mJ/m² (35 to 71%) lower, and its barriers were up to 54% higher. In longer cells GaN's values moved by under 1%, and the energy and barrier of PbTiO₃'s 90° wall by 1.5 and 11%.", "series": ["The 180° wall on (10-10), the zigzag inversion boundary IDB*, in bulk MgTe that is strained across its polar axis, changing the biaxial strain"], "lab_check": "No measured barrier or binding energy was found, nor any directly measured wall energy, so those are unchecked. The main method met five of six marks on walls' structure and gap, which were set beforehand. At GaN's (10-10) wall one domain's Ga layers lie 7.5 pm along c from the other's N layers, against a measured 8 ± 1 (7% less), and the wall expands by 4.7 pm, against 0 ± 4, which is the miss (1.7% of the planes' spacing; Labat et al., doi:10.1021/acsnano.5b03857). That plane is lower than (11-20), as is seen. The gap there is unchanged within 0.4%, where luminescence suggests a fall of 0.55% (arXiv:1607.04036). That met its mark only barely, so small changes of a gap shouldn't be trusted. In GaN with 31% Sc, the steps between facing columns are 2% larger for the metals, and 15% smaller for N, than those imaged in a film that its authors modelled at that share (arXiv:2312.08645).", "wall_energy_mJ_per_m2": {"r²SCAN+rVV10": 92.5, "r²SCAN": 83.6, "PBEsol": 81.1, "LDA": 90.4, "HSE06": 81.0}, "barrier_to_one_step_mJ_per_m2": {"r²SCAN+rVV10": 211.1, "r²SCAN": 205.2, "PBEsol": 196.2, "LDA": 208.2, "HSE06": 199.6}, "agreement": "The methods agree on the sign of the wall's energy, and span 12% of the largest value. The methods agree on the sign of the barrier, and span 7% of the largest value.", "frame": "The wall lies in the xy plane, with the domain A above it and B below, and a step moves it upwards, so that B grows. From the non-polar parent, A's cations are shifted against its anions towards +x, and B's towards −x, and at a 90° wall both towards +z as well. A row is a line of atoms along x.", "in_r²SCAN+rVV10": {"single_domain": {"lattice_Å": {"a": 4.421, "c": 7.617}, "tensile_stress_GPa": {"a": -2.1, "c": 0.0}, "change_of_polarisation_as_the_wall_passes_by_Berry_phases_µC_per_cm2": 96.2}, "expansion_across_the_wall_pm": 7, "offset_of_A's_cation_lattice_from_B's_along_x_and_y_pm": [155, 0], "rows_across_the_wall": {"columns": "element, height above the wall (Å), shift along x (Å) from the middle of its three anions in the basal plane and the two along c", "rows": ["Mg -6.4 -1.027", "Mg -5.1 -1.035", "Mg -2.6 -1.012", "Mg -1.3 -0.959", "Mg 1.3 0.960", "Mg 2.6 1.011", "Mg 5.1 1.035", "Mg 6.4 1.026", "Mg 8.9 1.029"]}, "bonds_and_charges": {"about": "An ion's neighbours are the counter-ions within 1.27 times the mean of its three shortest bonds.", "in_a_domain": {"Mg": {"ions_by_number_of_neighbours": {"4": 2}, "shortest_mean_longest_bond_Å": [2.752, 2.759, 2.78], "least_and_most_Bader_charge": [1.61, 1.61]}, "Te": {"least_and_most_Bader_charge": [-1.61, -1.61]}}, "within_2.9_Å_of_the_wall": {"Mg": {"ions_by_number_of_neighbours": {"4": 4}, "shortest_mean_longest_bond_Å": [2.732, 2.753, 2.788], "least_and_most_Bader_charge": [1.61, 1.61]}, "Te": {"least_and_most_Bader_charge": [-1.61, -1.61]}}, "the_same_at_the_top_of_the_step": {"Mg": {"ions_by_number_of_neighbours": {"3": 1, "4": 2}, "shortest_mean_longest_bond_Å": [2.688, 2.732, 2.816], "least_and_most_Bader_charge": [1.6, 1.61]}, "Te": {"least_and_most_Bader_charge": [-1.63, -1.59]}}}, "step": {"wall's_area_in_the_cell_Å2": 33.7, "images'_energies_meV": [0, 163, 445, 284, 152, 288, 445, 170, 0], "share_of_the_step's_dipole_by_formal_charges": [0.0, 0.08, 0.26, 0.41, 0.5, 0.59, 0.74, 0.92, 1.0], "furthest_move": "Mg, by 1.51 Å", "order": "The cell's 2 moving rows go one after another.", "field_that_would_tilt_every_image_below_the_start_to_first_order_MV_per_cm": 27.0}}, "in_r²SCAN": {"lattice_Å": {"a": 4.439, "c": 7.637}, "tensile_stress_GPa": {"a": -2.1, "c": 0.0}, "change_of_polarisation_as_the_wall_passes_by_Berry_phases_µC_per_cm2": 95.0}, "in_PBEsol": {"lattice_Å": {"a": 4.424, "c": 7.613}, "tensile_stress_GPa": {"a": -1.9, "c": 0.0}, "change_of_polarisation_as_the_wall_passes_by_Berry_phases_µC_per_cm2": 95.7}, "band_edges": {"about": "On the k-mesh, with the potentials lined up in the middles of the domains.", "r²SCAN+rVV10": {"gap_of_a_single_domain_eV": 3.088, "gap_of_the_cell_with_walls_eV": 3.111, "shifts_of_its_valence_and_conduction_edges_eV": [0.01, 0.03]}, "HSE06": {"gap_of_a_single_domain_eV": 3.269, "gap_of_the_cell_with_walls_eV": 3.291, "shifts_of_its_valence_and_conduction_edges_eV": [0.01, 0.03]}}, "structure_in_r²SCAN+rVV10": {"about": "The atoms within 5.5 Å of the plane where the domains were joined, in Å.", "cell": [[7.617, 0.0, 0.0], [0.0, 4.421, 0.0], [-0.001, 2.21, 34.617]], "atoms": ["Mg 3.086 0.000 -5.171", "Te 0.307 0.000 -5.094", "Mg -0.709 0.000 -2.530", "Te 4.139 0.000 -2.627", "Mg 3.058 2.211 -1.426", "Te 0.275 2.211 -1.260", "Mg 0.857 2.211 1.440", "Te 3.640 2.211 1.275", "Mg 4.622 4.421 2.546", "Te -0.225 4.421 2.639", "Mg 0.829 4.421 5.182", "Te 3.608 4.421 5.112"]}, "run_times": ["r²SCAN+rVV10 relaxation of the unit cell in our DFT code, with starts or steps proposed by the learned potential PET-MAD, and its Berry phases, 2 runs (4 atoms): 52 to 143 s each on 8 vCPUs (Intel Xeon).", "r²SCAN+rVV10 relaxations and elastic bands of a clean wall in our DFT code, with starts or steps proposed by the learned potential PET-MAD (36 atoms): 804 s on 16 vCPUs (Intel Xeon).", "r²SCAN+rVV10 single points in our DFT code, with a search for lower electronic states (36 atoms): 37 s on 16 vCPUs (Intel Xeon 6975P-C).", "LDA relaxation of the unit cell in our DFT code, with starts or steps proposed by the learned potential PET-MAD, and its Berry phases, 2 runs (4 atoms): 20 to 26 s each on 8 vCPUs (AMD EPYC).", "LDA single points in our DFT code, with a search for lower electronic states (36 atoms): 31 s on 16 vCPUs (Intel Xeon Platinum 8488C).", "HSE06 relaxation of the unit cell in our DFT code, with starts or steps proposed by the learned potential PET-MAD, 2 runs (4 atoms): 28 to 129 s each on 8 vCPUs (AMD EPYC, Intel Xeon).", "HSE06 single points in our DFT code, with a search for lower electronic states (36 atoms): 654 s on 16 vCPUs (AMD EPYC).", "r²SCAN relaxation of the unit cell in our DFT code, with starts or steps proposed by the learned potential PET-MAD, and its Berry phases, 2 runs (4 atoms): 20 to 26 s each on 8 vCPUs (AMD EPYC).", "r²SCAN relaxations and elastic bands of a clean wall in our DFT code, with starts or steps proposed by the learned potential PET-MAD (36 atoms): 460 s on 16 vCPUs (Intel Xeon).", "r²SCAN single points in our DFT code, with a search for lower electronic states (36 atoms): 24 s on 16 vCPUs (AMD EPYC).", "PBEsol relaxation of the unit cell in our DFT code, with starts or steps proposed by the learned potential PET-MAD, and its Berry phases, 2 runs (4 atoms): 16 to 46 s each on 8 vCPUs (AMD EPYC, Intel Xeon).", "PBEsol relaxations and elastic bands of a clean wall in our DFT code, with starts or steps proposed by the learned potential PET-MAD (36 atoms): 472 s on 16 vCPUs (Intel Xeon).", "PBEsol single points in our DFT code, with a search for lower electronic states (36 atoms): 17 s on 16 vCPUs (AMD EPYC)."]}